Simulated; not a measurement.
{"formula": "CaMg(AsO4)F", "space_group": "C2/c", "property": "dielectric response", "method": {"name": "r²SCAN perturbation theory, at 0 K", "program": "dft", "known_error": "In our tests against measurements, in r²SCAN, electronic permittivities of main-group and closed-shell compounds were typically 4% too high (65 crystals), and static ones under 20 were 4% off (85, mostly measured at room temperature)."}, "notes": ["The indices and the reflectance, at normal incidence, hold well below the gap and above the vibrations, and the polarisability is by Clausius and Mossotti's relation. A single permittivity is a mean over directions, and the single index and the reflectance follow from the mean electronic permittivity. The principal indices are listed lowest first, and the birefringence is their spread.", "Tensors have x along a and y in the plane of a and b, and a Born tensor is that of the atom at its site's listed position, with a row for each direction of the field. An element's sites are numbered in the structure's order.", "The listed frequencies are harmonic, at Γ and transverse, with each degenerate set given once. Stability away from Γ wasn't calculated.", "The remaining notes are on the crystal's structure and ground state.", "The gap in r²SCAN is typically 20 to 30% too narrow, by our tests."], "structure": {"cell": {"a": 6.698, "b": 8.944, "c": 7.066, "beta": 113.42}, "sites": [["Ca", "4e", 0, 0.3322, 0.25], ["Mg", "4a", 0, 0, 0], ["As", "4e", 0, 0.6787, 0.25], ["O", "8f", 0.1133, 0.2152, 0.6203], ["O", "8f", 0.179, 0.438, 0.9231], ["F", "4e", 0, 0.0818, 0.25]], "relaxed_in": "r²SCAN", "starting_structure": "a calculated one from the Materials Project"}, "values": {"static_permittivity": 10.3, "electronic_permittivity": 2.81, "ionic_permittivity": 7.51, "refractive_index": 1.68, "principal_refractive_indices": [1.66, 1.676, 1.695], "birefringence": 0.036, "reflectance_below_the_gap": 0.064, "electronic_polarisability_Å3_per_formula_unit": 8.73, "static_permittivity_tensor": [[9.87, 0, -3.13], [0, 7.86, 0], [-3.13, 0, 13.2]], "electronic_permittivity_tensor": [[2.77, 0, -0.02], [0, 2.87, 0], [-0.02, 0, 2.79]], "born_charges_e": [{"site": "Ca", "mean": 2.44, "tensor": [[2.45, 0, 0.04], [0, 2.58, 0], [-0.15, 0, 2.3]]}, {"site": "Mg", "mean": 2.2, "tensor": [[2.18, 0.27, 0.02], [0.17, 2.36, -0.04], [0.37, -0.15, 2.05]]}, {"site": "As", "mean": 3.21, "tensor": [[3.14, 0, -0.09], [0, 3.29, 0], [-0.04, 0, 3.21]]}, {"site": "O1", "mean": -1.7, "tensor": [[-1.84, 0.42, 0.23], [0.42, -1.66, -0.26], [0.19, -0.24, -1.59]]}, {"site": "O2", "mean": -1.62, "tensor": [[-1.54, -0.25, -0.3], [-0.22, -1.77, -0.16], [-0.33, -0.22, -1.56]]}, {"site": "F", "mean": -1.22, "tensor": [[-1.03, 0, 0.16], [0, -1.37, 0], [0.09, 0, -1.26]]}], "infrared_active_frequencies_cm-1": [97, 147, 162, 190, 219, 232, 244, 282, 289, 293, 319, 329, 337, 388, 402, 410, 441, 447, 521, 593, 799, 807, 837, 853], "permittivity_that_each_adds": [3.2, 0.09, 0.24, 0.5, 0.05, 0.23, 0.09, 0.28, 0.01, 0.68, 0.1, 0.63, 0.39, 0.11, 0.24, 0.01, 0.04, 0.12, 0.04, 0.1, 0.15, 0.1, 0.1, 0.03], "other_optical_frequencies_cm-1": [54, 118, 120, 152, 185, 216, 240, 243, 260, 264, 329, 363, 388, 435, 457, 462, 498, 803, 814, 844, 863], "highest_polar_longitudinal_frequency_cm-1": 893}, "measured": ["Measured: refractive index 1.66 (tilasite, single crystal, at 589 nm, single listed index)."], "ground_state": {"method": "r²SCAN", "program": "dft", "energy_above_hull_meV_per_atom": 0, "magnetic_order": "none"}, "notes_on_the_results": {"notes": ["Of the 7.51 that the ions add to the mean permittivity, 3.20 comes from the vibration at 97 cm⁻¹ (kinetic energy 75% Ca and 11% O), 0.68 from that at 293 cm⁻¹ (66% Mg and 33% O) and 0.63 from that at 329 cm⁻¹ (74% Mg and 20% O). The polar vibrations' mean frequency, weighted by what each adds and taken over inverse squares, is 137 cm⁻¹.", "The lowest optical vibration's kinetic energy is 61% Ca and 31% O, and the highest one's 79% O and 19% As.", "The structure's symmetry forbids piezoelectricity.", "The remaining notes are on the crystal's structure and ground state.", "The crystal's relaxation began in space group Cc with 16 atoms in the primitive cell, and ended within 0.03 Å of the higher symmetry of space group C2/c."]}, "run_times": {"this_property": ["r²SCAN DFPT Γ-point phonons, permittivity and Born charges with their ground state (16 atoms, 48 k-points, further k-points of its own for the field's response): 34 s on 16 vCPUs (AMD EPYC)."]}}